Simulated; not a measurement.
{"formula": "CuGaSe2", "space_group": "I-42d", "property": "spin–orbit splittings at the band edges", "method": {"name": "r²SCAN with spin–orbit coupling", "program": "dft", "known_error": "In our tests on 11 semiconductors with no atom heavier than tellurium, r²SCAN's split-off energies were typically 5% under the measured ones (in Carrier and Wei, arXiv:cond-mat/0403409), while its gaps are usually too narrow, and its spin splittings have had only one test against measurement (Sakano et al., arXiv:1205.3005)."}, "notes": ["The bands, and so the gap, were made self-consistent with spin–orbit coupling, with no atom moved.", "The remaining notes are on the crystal's structure and ground state.", "r²SCAN puts Cu's and Ag's filled d levels too high, so such a compound's gap is typically 0.6 to 1.1 eV too narrow, and can close."], "caution": "Some of these results are doubtful; see the notes after them.", "values": {"r²SCAN_gap_without_the_coupling_eV": 0.57, "r²SCAN_gap_with_the_coupling_eV": 0.54, "valence_top_at": "Γ", "conduction_bottom_at": "Γ", "valence_split_off_energy_eV": 0.14, "valence_spin_splitting_meV": 3, "valence_spin_splitting_coefficient_α_eV_Å": 0.15, "conduction_spin_splitting_meV": 0, "conduction_spin_splitting_coefficient_α_eV_Å": 0.1}, "measured": ["The measured band gap is 1.73 eV, as the energy of the free exciton, at 5 K, by reflectance, on a single crystal, taken here to be of the form with space group I-42d (Luckert et al., Applied Physics Letters, 2010).", "A measured gap includes the effects of vibrations and of spin–orbit coupling, which usually narrow it, and an optical one is lower again by the exciton's binding. Where the gap is indirect, a value that isn't said to be direct or indirect may be the lowest direct gap.", "Measured: band gap 1.67 eV (chalcopyrite).", "Measured: band gap 1.68 eV (chalcopyrite, 300 K).", "Measured: band gap 1.68 eV (chalcopyrite)."], "structure": {"cell": {"a": 5.608, "c": 11.097}, "sites": [["Cu", "4a", 0, 0, 0], ["Ga", "4b", 0, 0, 0.5], ["Se", "8d", 0.2464, 0.25, 0.125]], "relaxed_in": "r²SCAN", "starting_structure": "a measured one from the Crystallography Open Database"}, "ground_state": {"method": "r²SCAN", "program": "dft", "energy_above_hull_meV_per_atom": 0, "magnetic_order": "none"}, "notes_on_the_results": {"notes": ["r²SCAN's gap with the coupling, 0.54 eV, is well under HSE06's with spin–orbit coupling, 1.32, which can make the spin splittings many times too large.", "Without the coupling, the valence edge at Γ has three levels within 109 meV. With it, the second pair of levels there lies 85 meV lower than the first, and the third 204 meV lower. That fits one threefold level which the crystal field has split, with a split-off energy of 141 meV, though the levels' orbitals weren't examined.", "Without the coupling, the conduction edge isn't a threefold level that lies clear of the other bands, so it gets no split-off energy.", "Spins at the valence edge: the band's two branches lie 2.7 meV apart. The edge lies 0.009 Å⁻¹ from Γ, where time reversal makes them meet, and under 1 meV higher than the band there. Near Γ they part by 2αk, with a linear coefficient α of 0.15 eV Å across [0 0 1] and next to nothing along it. The spins turn the opposite way to k as k goes round the point, in Dresselhaus's pattern. Their component along any one axis makes up at most 50% of their squared length, with each direction of k weighted by its splitting squared.", "Spins at the conduction edge: the band's two branches lie within 1 meV of each other. Near Γ they part by 2αk, with a linear coefficient α of 0.10 eV Å across [0 0 1] and next to nothing along it. The spins turn the opposite way to k as k goes round the point, in Dresselhaus's pattern. Their component along any one axis makes up at most 50% of their squared length, with each direction of k weighted by its splitting squared."]}, "run_times": {"this_property": ["r²SCAN+SOC single point with band energies (8 atoms, 5×5×5 k-mesh, with a search for the band edges): 51 s on 16 vCPUs (AMD EPYC)."]}}